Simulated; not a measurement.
{"formula": "CsSc(SeO3)2", "space_group": "Pnma", "property": "the band gap as a Kohn–Sham gap plus an explicit derivative discontinuity", "method": {"name": "the GLLB-SC potential, starting from the crystal as relaxed in r²SCAN", "program": "GPAW 26.7.0", "in_general": "Kuisma and colleagues' potential (2010) models exact exchange, and jumps when an electron is added. It runs self-consistently on the ground state's structure, in any antiferromagnetic order, without spin–orbit coupling. Against measured gaps (Tran and Blaha's list, 2017), at measured cells, ours err by 0.35 eV without bias for 29 common s–p semiconductors. They average 0.8 eV too high for 19 wide-gap insulators, and 0.9 too low for four copper(I) compounds. GPAW gives the levels and the discontinuity, and our own scripts find the band edges. Any check in JDFTx uses pseudopotentials from an atomic solver of our own, since it can't read GPAW's files."}, "values": {"band_gap_in_GLLB-SC_in_eV": null, "excess_of_the_least_direct_gap_over_the_band_gap_in_GLLB-SC_in_eV": null}, "structure": {"cell": {"a": 17.629, "b": 5.629, "c": 7.015}, "sites": [["Cs", "4c", 0.1064, 0.25, 0.1299], ["Sc", "4c", 0.3705, 0.25, 0.1465], ["Se", "4c", 0.0314, 0.25, 0.6091], ["Se", "4c", 0.2505, 0.25, 0.5844], ["O", "4c", 0.315, 0.25, 0.405], ["O", "4c", 0.4348, 0.25, 0.8848], ["O", "8d", 0.0524, 0.0139, 0.7518], ["O", "8d", 0.1953, 0.0164, 0.5209]], "relaxed_in": "r²SCAN", "starting_structure": "a measured one from the Crystallography Open Database"}, "notes_on_the_results": {"notes": ["Band gap in GLLB-SC, by GPAW, on the structure that r²SCAN gave: not settled, since the electrons did not reach self-consistency."]}, "run_times": {"this_calculation": ["GPAW, GLLB-SC ground state and band-edge search, with its SCF unconverged (40 atoms, 16 k-points): 2.9 h on 16 vCPUs (AMD EPYC)."]}}